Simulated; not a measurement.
{"formula": "Ba3SrTa2O9", "space_group": "P6_3/mmc", "property": "barrier to an ion's migration", "of": {"ion": "Ba", "charge": 2, "mechanism": "interstitial", "path": "the easiest"}, "method": {"name": "r²SCAN in a supercell, on paths from nudged elastic bands in the learned potential PET-MAD", "program": "The DFT code, with UPET 0.3.1 and ASE 3.30 for the paths", "known_error": "For insulators' own interstitials we have compared only four barriers with measurements, and plain r²SCAN was 0.2 to 0.4 eV too low for F in three fluorites, and 0.06 for Ag in AgBr."}, "notes": ["The barrier is the least energy, above the lowest form of one isolated interstitial, at which the hops that were found join into an endless path. The energy to make the interstitial, its binding to other defects, and zero-point motion are left out.", "The supercell has 90 atoms and repeats every 10.4 Å, with the crystal's lattice held. The interstitial is made by adding Ba²⁺, against a uniform background charge, so no polaron goes with it.", "The potential's own figures and the hops' lengths come from structures that the learned potential PET-MAD relaxed and DFT didn't. The potential was trained on r²SCAN, and has no notion of charge.", "An element's sites are numbered in the order in which the structure lists them.", "The search follows a limited number of forms and hops, and can miss a lower path.", "Fixed settings of the search for hops, unless a run says otherwise: BFGS relaxes the defect's forms to 0.015 eV/Å or for 150 steps, whichever comes first. Each hop is first relaxed halfway along, in up to 5 of the roomiest ways past the atoms in between. Only hops that may bear on a barrier, and a few more, get a band, by one of those ways. Another way gets one only if its middle lies below that band's top, so a lower way can be missed. A band starts with 5 to 9 images between its ends, and has springs of 1 eV/Å² and the improved tangent. FIRE moves it to 0.3 eV/Å or for 25 steps, and then, with its top image climbing and looser limits for the others, to 0.04 eV/Å or for 80 steps. A band that passes a resting place is split there. A top image that hasn't settled is then moved on its own, by BFGS. A hop is given up if its ends relax to other places, if over 0.12 eV/Å is left on its top image, or if an atom jumps over 2.2 Å between images. In a larger cell BFGS relaxes each form and saddle to 0.01 eV/Å or for 110 steps, with a saddle kept from moving along its unstable mode, or along its band if none is found. It counts as lost there if its fastest atom's distance to one of its 4 nearest neighbours changes by over 0.3 Å. Any band still running 120 minutes into the search is stopped, and so is any relaxation at 180 minutes.", "Fixed settings of the denser bands in PET-MAD: up to 12 hops that still have no saddle, and may decide the easiest path or the barrier that was asked for, get such bands from two starts, and keep the lower. Those have 7 to 35 images between their ends, whatever number the run has set, and springs of 5 eV/Å². FIRE moves them whole for up to 250 steps, and only then do their top images climb, by BFGS. They are given up 220 minutes into the search, and in this potential the search's other two limits on time are 180 minutes longer than usual.", "Fixed settings of DFT's correction of a hop: it takes up to 10 quasi-Newton steps, which start from the potential's force constants and move no atom over 0.2 Å. They end once the next is predicted to change the energy by under 0.02 eV, or 0.06 after the last that is allowed, and that change is added. A saddle whose first forces reach 0.15 eV/Å (rms) is also tested by a step off it, if any step is left.", "The values leave out spin–orbit coupling.", "The remaining notes are on the crystal's structure and ground state.", "A real form can lie above another if it is made at high pressure or temperature. DFT can also misrank two forms, as r²SCAN puts rutile above anatase, and hcp Co above bcc.", "In a wide-gap oxide of Ti, V, Nb, Ta, Mo or W, the gap in r²SCAN is typically 0 to 15% below the measured edge of absorption, by our tests."], "caution": "Some of these results are doubtful; see the notes after them.", "values": {"barrier_eV": 0.54, "path_crosses_the_crystal": "in all three directions", "hops_calculated_in_DFT": [{"between": "two like forms of the interstitial", "atoms_move_by_Å": [2.92, 1.58, 1.58], "saddle_above_the_lowest_form_eV": 0.54}, {"between": "two like forms of the interstitial", "atoms_move_by_Å": [4.13, 1.58, 1.58], "saddle_above_the_lowest_form_eV": 0.54}, {"between": "two like forms of the interstitial", "atoms_move_by_Å": [3.52, 1.58, 1.58], "saddle_above_the_lowest_form_eV": 0.54}, {"between": "two like forms of the interstitial", "atoms_move_by_Å": [3.98, 1.58, 1.58], "saddle_above_the_lowest_form_eV": 0.54}], "neighbours_of_the_ion_that_moves_farthest": {"at_the_limiting_saddle": "5 O at 2.47 to 2.87 Å and 1 Sr at 2.92 Å", "nearest_other_atom_there": "O at 3.00 Å", "nearest_O_there_had_they_not_moved": "2.01 to 3.34 Å"}, "by_the_learned_potential_alone": {"barrier_without_size_correction_eV": 0.51, "energies_along_the_limiting_hop_without_size_correction_eV": [0.06, 0.22, 0.36, 0.47, 0.51, 0.5, 0.4, 0.23, 0.06], "limiting_hop_bows_by_Å": 0.6}}, "structure": {"cell": {"a": 6.025, "c": 15.852}, "sites": [["Ba", "2b", 0, 0, 0.25], ["Ba", "4f", "1/3", "2/3", 0.1237], ["Sr", "2a", 0, 0, 0], ["Ta", "4f", "1/3", "2/3", 0.6564], ["O", "6h", 0.5178, 0.0356, 0.25], ["O", "12k", 0.1731, 0.3462, 0.6021]], "relaxed_in": "r²SCAN", "starting_structure": "a calculated one from the Materials Project"}, "ground_state": {"method": "r²SCAN", "program": "dft", "energy_above_hull_meV_per_atom": 15, "magnetic_order": "none"}, "notes_on_the_results": {"notes": ["In PET-MAD the perfect supercell is slightly unstable: relaxed from small random shifts, its atoms end up to 0.32 Å from their sites, and its energy falls by 7.7 meV per atom, or 0.70 eV in all. The hops are those of the distorted supercell, with one of each kind standing for the rest, though sites that should be alike differ by 0.06 eV.", "As the potential relaxes it in this supercell, without DFT, the interstitial is a pair of Ba atoms 3.07 Å apart, in place of one on a site of Ba2.", "The path also needs 1 other kind of hop, with a lower saddle, which this calculation left to the potential. The path that was followed crosses the crystal along c. With other hops, which only the potential followed here and puts no higher than the limiting one, a path crosses the crystal in all three directions.", "The barrier isn't corrected for the strain between the defect and its periodic copies, which is often worth 0.1 eV. The potential's correction, from a cell of 270 atoms (18.1 Å), wasn't applied, since not every form and saddle could be followed into that cell.", "On the potential's interstitial and saddle, r²SCAN found forces of 0.10 eV/Å (rms). Relaxing them in r²SCAN moved atoms by up to 0.10 Å. That took 1 step for the interstitial and 1 step for the saddle.", "Of 11 candidate hops, the potential has a finished band for 8. With no correction for the cell's size, it has the limiting hop's top at 0.51 eV. The lowest hops that this calculation left to the potential are one in which 3 atoms move together, by 1.50, 1.50 and 1.06 Å, with its top at 0.17 eV; one in which 3 atoms move together, by 1.50, 1.50 and 1.44 Å, at 0.17 eV; one in which 4 atoms move together, by 3.65, 3.00, 1.50 and 1.50 Å, at 0.95 eV. Those with no finished band include one of 0.98 Å along ⟨2 −1 0⟩, whose roughly relaxed middle lies at 0.08 eV.", "Joining hops into one network in all three directions takes 0.54 eV, by a calculation that rests partly on structures which only the potential relaxed.", "In the supercell the potential has 0.54 eV for the saddle that limits its own easiest path, and on the same structures, with no atom moved, a second potential, PET-OMat, has 0.80 eV.", "The remaining notes are on the crystal's structure and ground state.", "The crystal lies 15 meV per atom above another structure of this formula, a measured one (COD 2020162) in space group P6_3/m."]}, "run_times": {"this_property": ["The learned potential PET-MAD, relaxations and nudged elastic bands for an interstitial's hops, then single points of the smaller cell in PET-OMat (91 atoms, at least 8 paths, minima and saddles relaxed again with 271 atoms): 18 min on 16 vCPUs (AMD EPYC).", "The learned potential PET-MAD, finite-difference Hessian to precondition DFT's steps, 5 runs (91 atoms): 1.8 to 2.7 min each on 4 vCPUs (AMD EPYC), summing to 11 min.", "r²SCAN single point, 10 runs (91 atoms, 1 k-point, charged cell): 30 to 41 s each on 4 vCPUs (AMD EPYC), summing to 6.0 min.", "Together these used 6.1 vCPU-hours."]}}